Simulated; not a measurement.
{"formula": "MgGa2TeS6", "space_group": "C2/c", "property": "band gap under pressure", "method": {"name": "r²SCAN, from cells of slightly less and more volume with the shape and atoms relaxed, at 0 K", "program": "dft", "known_error": "In our tests of r²SCAN on nine mostly stiff crystals without moments, the gap's dE/d ln V was on average 1.0 eV from the measured one and its dE/dP 7 meV per GPa, though a soft crystal's error per GPa can be many times that."}, "notes": ["The slopes leave out spin–orbit coupling, which can change them.", "The remaining notes are on the crystal's structure and ground state.", "The gap in r²SCAN is typically 20 to 30% too narrow, by our tests."], "caution": "Some of these results are doubtful; see the notes after them.", "structure": {"cell": {"a": 12.417, "b": 10.744, "c": 6.735, "beta": 104.37}, "sites": [["Mg", "4e", 0, 0.0982, 0.25], ["Ga", "8f", 0.196, 0.4077, 0.2444], ["Te", "4e", 0, 0.7362, 0.25], ["S", "8f", 0.1072, 0.0937, 0.6362], ["S", "8f", 0.1368, 0.2206, 0.1112], ["S", "8f", 0.1366, 0.4304, 0.534]], "relaxed_in": "r²SCAN", "starting_structure": "a calculated one from the Alexandria database"}, "values": {"gap_slope_with_pressure_meV_per_GPa": 22.3, "gap_slope_with_log_volume_eV": -1.13, "least_direct_gap_slope_with_log_volume_eV": -0.97, "hydrostatic_bulk_modulus_GPa": 50.6}, "ground_state": {"method": "r²SCAN", "program": "dft", "energy_above_hull_meV_per_atom": 72, "band_gap_eV": 1.73, "band_gap_with_spin_orbit_eV": 1.68, "magnetic_order": "none"}, "notes_on_the_results": {"notes": ["With 2% less and more volume (steps of 0.02 in ln V), and the shape and atoms relaxed, the pressure changes by +1.07 and −0.96 GPa, which is a bulk modulus of 50.6 GPa. Each 1% of volume changes a by 0.31%, b by 0.44% and c by 0.23%, and the angles too.", "The r²SCAN gap changes by +26 meV when squeezed and by −19 meV when stretched, so dE/d ln V is −1.13 eV and dE/dP is 22.3 meV per GPa.", "The least direct gap changes by +23 meV when squeezed and by −16 meV when stretched, so its dE/d ln V is −0.97 eV and its dE/dP is 19.2 meV per GPa.", "A slope of under 1 eV in the volume is within the method's error, so even its sign is unsure."]}, "run_times": {"this_property": ["r²SCAN relaxation in a fixed cell, 9 runs (20 atoms, 105 k-points): from 17 s (2 steps) to 43 s (7 steps) on 16 vCPUs (AMD EPYC), summing to 4.5 min.", "r²SCAN single point with band energies, 3 runs (20 atoms, 30 k-points): from 8 s to 10 s (both of those: bands at 34 k-points) on 16 vCPUs, summing to 27 s.", "Together these used 79 vCPU-minutes."]}}